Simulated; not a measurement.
{"formula": "Rb2PuF6", "space_group": "P-3m1", "property": "band gap", "method": {"name": "HSE06, without phonons or spin–orbit coupling", "program": "dft", "known_error": "We have no test on such magnets, and in our tests on four magnetic dioxides of actinides HSE06 missed the measured gap by 0.3 eV on average."}, "notes": ["Spin–orbit coupling, which is left out, splits a partly filled f shell, and may change this gap markedly.", "The remaining notes are on the crystal's structure and ground state.", "A partly filled 5f shell has several states in r²SCAN, and a calculation can end in one that is up to 0.1 eV per atom above the lowest, with another gap and another ranking of the magnetic orders.", "r²SCAN puts the filled 5f levels of plutonium too high and the empty ones too low, so the real gap may be much wider than r²SCAN's, as it was by 1.5 to 2 eV in our tests of three dioxides.", "r²SCAN can choose the wrong magnetic order, or give one to a crystal that really has none."], "caution": "The crystal's structure or ground state is in some doubt; see the notes after the results.", "values": {"band_gap_eV": 3.96, "gap_type": "direct", "valence_top_at": "M", "conduction_bottom_at": "M", "least_direct_gap_eV": 3.96, "band_gap_with_spin_orbit_eV": null}, "structure": {"cell": {"a": 6.39, "c": 4.667}, "sites": [["Rb", "2d", "1/3", "2/3", 0.2916], ["Pu", "1a", 0, 0, 0], ["F", "6i", 0.1669, 0.8331, 0.7618]], "relaxed_in": "r²SCAN", "starting_structure": "a calculated one from the Open Quantum Materials Database"}, "ground_state": {"method": "r²SCAN", "program": "dft", "energy_above_hull_meV_per_atom": 43, "band_gap_eV": 1.58, "band_gap_with_spin_orbit_eV": 1.27, "magnetic_order": "ferromagnetic", "kind_of_order_is_decided_in_this_method": false}, "notes_on_the_results": {"notes": ["Both edges belong to the majority spin.", "HSE06 with spin–orbit coupling isn't set up here for magnets. The change that the coupling makes in r²SCAN would leave a gap of 3.65 eV, but what it does to this partly filled shell there needn't hold in HSE06.", "The remaining notes are on the crystal's structure and ground state.", "The crystal lies 43 meV per atom above another structure of this formula, one built by analogy with a form of Rb₂UF₆, in space group Cmcm.", "The ground state's moments on plutonium are the spins alone, without the orbital moments that spin–orbit coupling brings. The real moments on plutonium, and their order, may be quite different, or they may vanish.", "The magnetic order is undecided, since the lowest states are too close to rank with confidence.", "A distortion to a lower symmetry strains the crystal by up to 0.7% and shifts atoms by up to 0.04 Å, which is averaged out in the structure that is given.", "A run with spin–orbit coupling can settle in several states, so it was started both afresh and from the saved density of a run without the coupling. The start from the density gives the values with the coupling, since it ended 75 meV per Pu atom below the fresh start, which had a gap of 1.56 eV. These starts can't rule out a still lower state. Each run that read the density was on the DFT code, and its time includes a repeat of the run that saved it."]}, "run_times": {"this_property": ["HSE06 single point with band energies, 2 runs (9 atoms, 50 k-points, bands at 4 k-points, spin-polarised): 2.5 min each on 16 vCPUs.", "PBEsol+U single point, 2 runs (9 atoms, 18 k-points, spin-polarised): 9 to 10 s each on 4 vCPUs (Intel Xeon).", "PBEsol+U search for the lowest filling of the orbitals (9 atoms, 18 k-points, spin-polarised, light settings): 17 s on 4 vCPUs (Intel Xeon).", "Together these used 83 vCPU-minutes."]}}